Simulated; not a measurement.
{"title": "Dissociative adsorption, on bare Ru(0001): CoCp(CO)₂ dissociates at its bond to CO", "sort": "dissociative adsorption", "process": "Steps of this sort occur in chemical vapour and atomic layer deposition. These molecules and this surface are one of many combinations that were calculated for comparison, and need not be a working process.", "equation": "CoCp(CO)₂ → Co(C₅H₅)(CO)* + CO*", "notation": "A star marks what is bound to the surface. Cp is cyclopentadienyl and CO is carbonyl.", "surface": "bare Ru(0001)", "molecules": ["CoCp(CO)₂, dicarbonyl(cyclopentadienyl)cobalt"], "series": [{"series": "on several surfaces: CoCp(CO)₂ dissociates at its bond to CO", "what_changes": "the surface", "here": "bare Ru(0001)"}, {"series": "on bare Ru(0001): CoCp(CO)₂ loses one CO after another, the first as it arrives from the gas", "what_changes": "the number of ligands already lost", "here": 0}], "method": {"slab": "The slab was cut from the bulk crystal, with 4 atomic layers. The lowest 2 are held at the bulk's places. The cell has r²SCAN+rVV10's own lattice constants. For this record DFT relaxed all but the 32 held atoms of the slab's 64 (Ru₆₄), in a periodic cell of 10.79 by 10.79 Å at 120° (1.01 nm²) that is 25 Å high.", "dft": "Plane-wave PAW DFT in our DFT code, with a cutoff of 540 eV (around which the plane waves fade out), a 3×3 mesh of k-points shifted from Γ by 0.5 and 0.5 of a step, Gaussian smearing of 0.2 eV and a dipole correction. Each gas is one molecule in a box, at the same cutoff. Structures were converged on r²SCAN+rVV10's own forces, to 0.03 eV/Å unless a doubt says otherwise, by our optimiser, in which a learned potential only chooses the next point. Each energy is then a single point with a search for lower electronic states, magnetic ones included. The values in rev-vdW-DF2 and RPBE are such single points on r²SCAN+rVV10's structures, and not those methods' own minima or saddles. RPBE has no dispersion term, so can put a state that dispersion binds, as it does a large adsorbed molecule, far too high. The values on a finer k-mesh are single points on the same structures. VASP 6.6.1 repeated r²SCAN+rVV10's single points, with its own PAW datasets and a cutoff of 600 eV.", "search": "Paths were searched with the potential PET-MAD (PET-MAD-S 1.6, learned from r²SCAN without spin), with D3(BJ) added. From 6 choices of reacting atoms it relaxed 207 poses with the bonds half made, tried to climb from 19 of them to saddles, and drove the bonds from 20 other starts, and found 29 paths, repeats included. The choices were of these sorts: over one Ru atom; with the molecule's Co brought to a Ru atom bonded to nine Ru, and its C to a Ru atom bonded to nine Ru. A second learned potential made 130 further searches for saddles and relaxed 200 poses of the adsorbed gas. One of the lowest paths was then tried in DFT. A lower path, or another reaction altogether, may exist. Any barrier between the gas and the path's start wasn't searched for in DFT.", "zero_point_terms": "They are harmonic, from the vibrations of 17 atoms at and around the reacting bonds, with all the others held. Each is for r²SCAN+rVV10's own states, and needn't suit a method whose value is between others."}, "known_errors": ["This sort of step missed our check against measurements. Against 10 barriers from the gas to the dissociation of H₂, CH₄ and NH₃ on elemental metals, derived from experiments, r²SCAN+rVV10 was off by 0.34 eV on average (55% of their mean size), and too low in 9. Of 24 differences over 0.3 eV between those cases, r²SCAN+rVV10 had the right sign in 24, and was off by 0.26 eV (35%) on average. Most of the references are for a rigid face, where ours relaxes. That of H₂ on Ru is on the way in from the gas, where ours is a later saddle. No precursor was checked.", "In 97 random steps of this kind, searched with one potential, a second search with twice the tries found a path more than 0.1 eV lower, or one with no barrier, in 16, where barriers averaged 0.9 eV. Three slower ones hadn't ended, and neither search can find a mechanism that wasn't among its routes.", "On our structures, mostly of non-metals, VASP's single points repeated 133 of r²SCAN+rVV10's barriers to 0.008 eV on average (1% of their mean size), and 159 reaction energies to 0.012 eV (1%). A finer k-mesh moved such values by under 0.01 eV on average (under 1%), and by 0.17 eV at most.", "Energies are electronic ones, extrapolated to no smearing, with no zero-point, thermal or entropy terms and no spin–orbit coupling. They hold for this slab and coverage, and the slab's size wasn't varied for this case."], "reacting_bonds": {"site_and_mechanism": "with the molecule's Co brought to a Ru atom bonded to nine Ru, and its C to a Ru atom bonded to nine Ru (as the search began, since a pair that it drew together doesn't meet on the path)", "bonds_to_break": ["Co65–C76"], "pairs_that_the_search_drew_together": ["Co65–Ru51", "C76–Ru56"]}, "outcome": "No barrier was found along this path. DFT followed it downhill to the reacted state. It starts 0.73 eV below the reactants apart, with the gas's nearest atom 3.3 Å from one of the surface's.", "values": [{"quantity": "barrier from the path's start to its end", "definition": "No saddle was found, in r²SCAN+rVV10. The other methods didn't test that.", "eV": {"r²SCAN+rVV10": 0.0}}, {"quantity": "reaction energy", "definition": "The energy of the path's end less that of the reactants apart. It's negative where the step releases energy. The product is the minimum in which this path ends, and may not be the lowest.", "eV": {"r²SCAN+rVV10": -4.11, "rev-vdW-DF2": -3.65, "RPBE": -1.75, "r²SCAN+rVV10 on a finer k-mesh": -4.11, "r²SCAN+rVV10 in VASP": -4.14}, "agreement": "The slab's 2 methods with dispersion agree on the sign, and span 0.46 eV, or 11% of r²SCAN+rVV10's value. RPBE, without dispersion, has the same sign as r²SCAN+rVV10.", "zero_point_term_to_add_eV": {"r²SCAN+rVV10": -0.05}}, {"quantity": "reaction energy to the lowest product found", "definition": "The same equation's energy, to the lowest product of a separate search over sites and conformers, which a learned potential proposed and DFT relaxed. No path to that product was calculated. This case's series take this value. Its route or site, before it relaxed: with the molecule's Co brought to a Ru atom bonded to nine Ru, and its C to a Ru atom bonded to nine Ru. In it C78 is bonded to O79 and Ru56.", "eV": {"r²SCAN+rVV10": -4.25, "rev-vdW-DF2": -3.76, "RPBE": -2.01, "r²SCAN+rVV10 on a finer k-mesh": -4.26, "r²SCAN+rVV10 in VASP": -4.27}, "agreement": "The slab's 2 methods with dispersion agree on the sign, and span 0.49 eV, or 12% of r²SCAN+rVV10's value. RPBE, without dispersion, has the same sign as r²SCAN+rVV10."}], "states": {"about": "All of these are r²SCAN+rVV10's, unless a key names another method. An atom's number is its place in the cell, and a bonded neighbour is any atom within about 1.3 times the sum of the covalent radii, which at a saddle can be a mere contact. Energies count from the surface before the step, with any arriving gas far away. Where a molecule has no bound empty level, its LUMO is a state of its box. A d band's centre is taken from 10 eV below the Fermi level to 5 eV above. The dipole is the whole cell's, and is positive where its positive end is on top.", "in_order": [{"state": "the surface before the step", "is": "a minimum", "bonded_neighbours_Å": {"Ru51": "9 Ru at 2.57 to 2.70", "Ru56": "9 Ru at 2.57 to 2.70"}, "bader_charges_e": {"Ru51": -0.06, "Ru56": -0.06}, "work_function_eV": 5.15, "d_band_centres_from_the_fermi_level_eV": {"Ru51": -1.65, "Ru56": -1.65}, "dipole_e_Å": 0.02}, {"state": "the arriving gas", "is": "a molecule of CoC₇H₅O₂", "lengths_Å": {"Co65–C76": 1.71}, "bonded_neighbours_Å": {"Co65": "C76 1.71, C78 1.71, C67 2.05, C70 2.06, C69 2.09, C66 2.09, C68 2.09", "C76": "O77 1.15, Co65 1.71"}, "bader_charges_e": {"Co65": 0.68, "C76": 0.97}, "homo_lumo_gap_eV": {"r²SCAN+rVV10": 3.02}}, {"state": "the path's start", "is": "no minimum, but the point from which DFT's free relaxation began, as the potential's search placed it", "energy_eV": -0.73, "lengths_Å": {"Co65–C76": 1.72, "Co65–Ru51": 4.2, "C76–Ru56": 3.95}}, {"state": "the path's end", "is": "a minimum", "energy_eV": -4.11, "lengths_Å": {"Co65–C76": 3.37, "Co65–Ru51": 2.54, "C76–Ru56": 3.68}, "bonded_neighbours_Å": {"Ru51": "C78 2.15, Co65 2.54, 9 Ru at 2.60 to 2.77", "Ru56": "O79 2.19, C78 2.30, 9 Ru at 2.58 to 2.78", "Co65": "C78 1.81, C70 2.05, C66 2.05, C67 2.07, C69 2.07, C68 2.09, Ru63 2.48, Ru51 2.54, Ru52 2.64", "C76": "O77 1.18, Ru52 2.03, Ru49 2.08, Ru53 2.43"}, "bader_charges_e": {"Ru51": 0.04, "Ru56": 0.19, "Co65": 0.53, "C76": 0.69, "sum over the atoms from the gas": -0.77}, "work_function_eV": 4.62, "dipole_e_Å": 0.31, "other_bonds_since_the_reactants": "Ru49–C76, Ru51–C78, Ru52–Co65, Ru52–C76, Ru52–C78, Ru53–C76, Ru56–C78, Ru56–O79 and 1 more formed"}]}, "structures": {"about": "Positions in Å of the reacting groups and the atoms that hold them, with the vacuum along +z. The slab is periodic in its plane, so two bonded atoms may be printed a cell apart. The minima and saddles are r²SCAN+rVV10's.", "the path's start": "Ru49 -4.05 10.12 12.31; Ru51 -1.36 5.45 12.32; Ru52 -2.71 7.79 12.31; Ru53 -1.35 10.12 12.31; Ru56 0.00 7.79 12.30; Ru63 -4.05 5.45 12.31; Co65 -1.51 6.36 16.42; C66 -2.22 5.86 18.33; C67 -3.22 6.54 17.57; C68 -3.53 5.75 16.41; C69 -2.69 4.62 16.43; C70 -1.87 4.70 17.60; H71 -1.79 6.20 19.26; H72 -3.67 7.48 17.83; H73 -4.25 6.00 15.65; H74 -2.65 3.84 15.68; H75 -1.11 3.98 17.89; C76 -1.35 8.02 16.00; O77 -1.24 9.14 15.80; C78 0.07 5.95 15.90; O79 1.16 5.67 15.62", "the path's end": "Ru49 -4.05 10.14 12.36; Ru51 -1.36 5.41 12.33; Ru52 -2.72 7.78 12.50; Ru53 -1.34 10.18 12.33; Ru56 0.05 7.80 12.33; Ru63 -4.08 5.43 12.31; Co65 -2.79 5.92 14.37; C66 -2.79 6.48 16.34; C67 -4.12 6.45 15.86; C68 -4.40 5.13 15.42; C69 -3.23 4.34 15.63; C70 -2.23 5.18 16.20; H71 -2.27 7.36 16.69; H72 -4.79 7.30 15.80; H73 -5.35 4.77 15.03; H74 -3.12 3.29 15.39; H75 -1.22 4.89 16.43; C76 -2.95 9.25 13.89; O77 -2.80 9.47 15.04; C78 -1.31 6.86 13.92; O79 -0.34 7.43 14.45"}, "run_times": ["search for the step's paths with the learned potential PET-MAD and D3(BJ) (79 atoms): 2,835 s on 16 vCPUs (AMD EPYC).", "first guesses at the step's saddles with the learned potential PET-MAD and D3(BJ) (79 atoms): 620 s on 16 vCPUs (AMD EPYC).", "searches for saddles and their ends with a learned potential, and not DFT, 3 runs (79 atoms): 15 to 96 s each on one shared H100.", "relaxations with a learned potential, and not DFT, 2 runs (79 atoms): 18 to 48 s each on one shared H100.", "checks of the proposed structures with the learned potential PET-MAD and D3(BJ), 2 runs (79 atoms): 17 to 185 s each on 8 vCPUs (AMD EPYC, Intel Xeon).", "r²SCAN+rVV10 relaxation in our DFT code, with the learned potential PET-MAD choosing the steps, 7 runs (64 to 79 atoms): 85 to 813 s each on 16 vCPUs (AMD EPYC).", "r²SCAN+rVV10 single point in our DFT code, with a search for lower electronic states, 9 runs (64 to 79 atoms): 482 to 1,818 s each on 16 vCPUs (AMD EPYC, Intel Xeon).", "r²SCAN+rVV10 relaxation of a molecule in our DFT code, with the learned potential PET-MAD choosing the steps, 2 runs (15 atoms): 43 to 126 s each on 8 vCPUs (AMD EPYC).", "r²SCAN+rVV10 single point of a molecule in our DFT code, with a search for lower electronic states, 2 runs (15 atoms): 55 to 120 s each on 8 vCPUs (AMD EPYC).", "r²SCAN+rVV10 search for saddles and their ends in our DFT code, with the learned potential PET-MAD choosing the steps (79 atoms): 1,659 s on 16 vCPUs (AMD EPYC).", "search for the lowest product with the learned potential PET-MAD and D3(BJ) (79 atoms): 567 s on 16 vCPUs (AMD EPYC).", "rev-vdW-DF2 single point in our DFT code, with a search for lower electronic states, 3 runs (64 to 79 atoms): 314 to 439 s each on 16 vCPUs (AMD EPYC).", "RPBE single point in our DFT code, with a search for lower electronic states, 3 runs (64 to 79 atoms): 358 to 439 s each on 16 vCPUs (AMD EPYC).", "r²SCAN+rVV10 single point in our DFT code, with a search for lower electronic states, 3 runs (64 to 79 atoms): 665 to 1,462 s each on 32 vCPUs (AMD EPYC, Intel Xeon).", "rev-vdW-DF2 single point of a molecule in our DFT code, with a search for lower electronic states (15 atoms): 26 s on 8 vCPUs (AMD EPYC).", "RPBE single point of a molecule in our DFT code, with a search for lower electronic states (15 atoms): 24 s on 8 vCPUs (AMD EPYC).", "r²SCAN+rVV10 force constants by finite differences in our DFT code, 2 runs (64 to 79 atoms): 351 to 4,838 s each on 16 vCPUs (AMD EPYC).", "r²SCAN+rVV10 force constants by finite differences in our DFT code (15 atoms): 540 s on 8 vCPUs (AMD EPYC)."]}